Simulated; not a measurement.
{"formula": "MnGa2I4Br4", "space_group": "C2/m", "property": "relaxed structure and formation energy", "method": {"name": "r²SCAN+U+rVV10 (U = 1.7 eV on Mn)", "program": "dft", "known_error": "On oxides and halides with a U in our tests, it missed measured formation enthalpies by 0.03 eV per atom and volumes by 2% on average. Its competing phases and elements may have used any of our builds. Put on one zero, their energies agreed within 0.13 meV per atom in nine of ten, but about one magnetic run in fifty ended in another state."}, "notes": ["A learned potential took the relaxation's first steps, and DFT finished it. No distortion of lower symmetry was looked for, except any that an order of spins or orbitals brings, so the crystal may be unstable against one.", "The values with spin–orbit coupling rest on a further run, with no atom moved and the spins started along c. All the others leave it out.", "The hull is built from a list of measured and predicted phases of these elements, in the same method. Most of those were relaxed by a learned potential and then loosely by DFT, which in a few left the potential's cell as it was.", "The energies of the metals with a U, and of O₂, F₂ and Cl₂, each have a shift that is fitted to measured formation enthalpies.", "A label such as I1 counts that element's sites, in the structure's order.", "Our list of phases has no other structure of this formula, so none was compared.", "Its gap is called direct or indirect in the zone of the magnetic cell, which is twice as large as the crystal's primitive cell and folds its bands.", "In our tests on five chlorides and bromides, the gap in r²SCAN with a U was up to 1.5 eV too narrow.", "With spin–orbit coupling a gap in r²SCAN+U+rVV10 is usually too narrow, so it needn't be nearer the real one than the gap without.", "r²SCAN+U+rVV10 can choose the wrong magnetic order, or give one to a crystal that really has none."], "caution": "Some of these results are doubtful; see the notes after them.", "values": {"formation_energy_eV_per_atom": -0.815, "energy_above_hull_meV_per_atom": 13, "band_gap_eV": 2.75, "gap_is_direct": true, "least_direct_gap_eV": 2.75, "density_g_per_cm3": 4.33, "volume_Å3_per_atom": 35.59, "magnetic_order": "antiferromagnetic", "kind_of_order_is_decided_in_this_method": true, "net_moment_μB_per_formula_unit": 0.0, "formation_energy_with_spin_orbit_eV_per_atom": -0.807, "band_gap_with_spin_orbit_eV": 2.55, "dimensions_of_bonding": 1, "is_polar": false, "nearest_neighbours_Å": {"Ga–Br": 2.39, "Ga–I": 2.5, "Mn–Br": 2.69}, "neighbours": {"Mn": "4 Br at 2.69 Å and 2 I at 2.94 Å [MnBr₄I₂ octahedron, angles 84 to 96°]", "Ga": "2 Br at 2.39 Å and 2 I at 2.50 and 2.55 Å [GaBr₂I₂ tetrahedron, angles 98 to 114°]", "I1": "1 Ga at 2.55 Å and 1 Mn at 2.94 Å (Ga–I–Mn 121°)", "I2": "1 Ga at 2.50 Å", "Br": "1 Ga at 2.39 Å and 1 Mn at 2.69 Å (Ga–Br–Mn 87°)"}, "shortest_distances_of_other_pairs_Å": {"Mn–Ga": 3.5}, "lowest_mixture_of_other_formulas": [{"formula": "GaI3", "space_group": "P2_1/c", "share_of_atoms": 0.485, "formation_energy_eV_per_atom": -0.543, "structure_is_from": "the Materials Project"}, {"formula": "MnGa2Br8", "space_group": "C2/m", "share_of_atoms": 0.333, "formation_energy_eV_per_atom": -1.009, "structure_is_from": "OQMD"}, {"formula": "MnBr2", "space_group": "P-3m1", "share_of_atoms": 0.182, "formation_energy_eV_per_atom": -1.259, "structure_is_from": "the Materials Project"}], "energy_above_that_mixture_meV_per_atom": 13}, "structure": {"cell": {"a": 13.245, "b": 8.937, "c": 6.618, "beta": 91.52}, "sites": [["Mn", "2a", 0, 0, 0], ["Ga", "4i", 0.1847, 0, 0.6311], ["I", "4i", 0.1881, 0, 0.2461], ["I", "4i", 0.3651, 0, 0.7537], ["Br", "8j", 0.0869, 0.2025, 0.7581]], "relaxed_in": "r²SCAN+U+rVV10 (U = 1.7 eV on Mn)", "before_relaxation": {"source": "a calculated one from the Open Quantum Materials Database", "space_group": "C2/m", "cell": {"a": 12.759, "b": 10.475, "c": 6.748, "beta": 92.65}, "sites": [["Mn", "2a", 0, 0, 0], ["Ga", "4i", 0.1972, 0, 0.65], ["I", "4i", 0.1937, 0, 0.2674], ["I", "4i", 0.3865, 0, 0.773], ["Br", "8j", 0.0956, 0.1743, 0.7804]]}}, "notes_on_the_results": {"notes": ["The lowest orders that were compared lie within 1 meV per magnetic atom of each other, so in this method the crystal would order only below about 10 K, if at all, unless other pairs of spins couple more strongly.", "Through its 2 I and 4 Br, Mn shares edges with 2 Ga, and corners with 2 Ga. Through its 2 I and 2 Br, Ga shares an edge with 1 Mn, and a corner with 1 Mn.", "The strongest bonds, judged by their lengths, form chains, and the shortest contact between those is I–Br at 3.96 Å.", "The formation energy is relative to Mn's fitted energy, α-Ga, solid I₂ and solid Br₂.", "Occupations of the d shells' natural orbitals, out of 1 for each spin, with U = 1.7 eV on Mn: Mn, majority 1.00 × 5 and minority 0.11, 0.10, 0.02 × 3.", "Its band edges weren't searched for again with spin–orbit coupling, so its gap with that may be too wide."]}, "run_times": {"relaxation_and_ground_state": ["The learned potential PET-OMat, first guess at the structure, which DFT may not use (11 atoms): 10 s on 4 vCPUs (Intel Xeon).", "r²SCAN+U+rVV10 single point, 6 runs (11 atoms, spin-polarised): from 9 s (24 k-points, light settings) to 19 s (24 k-points) on 4 vCPUs, summing to 77 s.", "r²SCAN+U+rVV10 single point, 9 runs (spin-polarised, light settings): from 5 s (22 atoms, 16 k-points) to 24 s (22 atoms, 32 k-points) on 16 vCPUs, summing to 1.7 min.", "r²SCAN+U+rVV10 relaxation, 4 runs (spin-polarised): from 6 s (11 atoms, 24 k-points, 2 steps) to 22 s (22 atoms, 48 k-points, 2 steps) on 16 vCPUs, summing to 55 s.", "r²SCAN+U+rVV10 single point with band energies, 3 runs (22 atoms, spin-polarised): from 19 s (16 k-points, bands at 10 k-points) to 74 s (48 k-points, bands at 47 k-points) on 16 vCPUs, summing to 2.6 min.", "r²SCAN+U+rVV10+SOC single point with band energies (22 atoms, 16 k-points, bands at 10 k-points): 52 s on 16 vCPUs (Intel Xeon).", "Together these used 1.7 vCPU-hours."]}}